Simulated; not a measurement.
{"property": "migration barrier of a dopant or an impurity", "host": "ZrSiO4", "host_structure": "zircon-type", "guest": "Be", "defect": "interstitial Be", "charge": 2, "unpaired_electrons": 0, "choice_of_charge": "Only this charge was tried. It needn't be the stable one at a given Fermi level.", "definition": "The highest point of the lowest path that was found on which the guest can travel without end in at least one direction, counted from the defect's lowest form (a form is a relaxed local minimum), at a fixed charge and spin. As for diffusion in equilibrium, the path needn't pass through that form, though a guest that starts there has to get out of it first. The guest may take a host atom's site while that atom stays beside it (within 3.3 Å for the lowest form, unless the path has a lower one, and about 4.7 Å on the way, or 0.3 Å more in the larger cell). It leaves out the energy to form the defect, and any trapping at others.", "method": "Plane-wave PAW DFT in our DFT code, on the host's r²SCAN lattice, with the supercell fixed and all atoms free. Forms were relaxed from many starts and joined by climbing-image elastic bands, in r²SCAN at 420 eV, in 96 sites with one mean-value k-point. The search then went on from its low forms and hops in 324 sites with the Γ point. In all it took 91 relaxations and 58 bands in r²SCAN. r²SCAN's barrier is from single points on the deciding structures, at 520 eV with one mean-value k-point. HSE06's adds to each of those the change from r²SCAN to HSE06 in the 96-site cell, where both relaxed the forms and the bands. HSE06 had no search of its own. The barrier has no spin polarisation. Single points at 420 eV, with the searches' k-points, then tested the lowest form and the highest saddle against r²SCAN's triplet and, if that lay under 2.5 eV above, against a start with opposite spins. Warnings about magnetism can come from those. A charged cell has a uniform background, and no correction, which would nearly cancel in a barrier. There is no zero-point, thermal, spin–orbit or added dispersion term.", "known_errors": "Against measured barriers of interstitials, r²SCAN missed 13 in covalent semiconductors, mostly silicon, by 0.11 eV on average (at worst 0.75 too low); 5 of H, Li and He in TiO₂, SnO₂ and In₂O₃ by 0.42 eV on average (at worst 1.15 too low); and 10 loosely measured ones, most in nitrides, by 0.43 eV on average (at worst 1.15 too low). HSE06 did about as well. None was of a halogen or in HfO₂, ZrO₂ or Al₂O₃, and a measured barrier can include trapping or be along a harder direction. The search can miss a lower form or path. A second one, with other random starts and twice the effort, moved 3 of 97 barriers by over 0.1 eV. VASP, on the same structures, came within 0.02 eV of 18 r²SCAN barriers of closed-shell defects in hosts with a gap, on average, and 0.11 at worst.", "migration_barrier_eV": {"r2SCAN": 0.37, "HSE06": 0.36}, "r2SCAN_barrier_is_for_travel": "along [0 0 1]", "directions": {"about": "These are r²SCAN's as relaxed, and those by extent count from form A. Directions and planes are in the conventional cell, and stand for their equivalents, which together may span more dimensions than one path does. All but the lowest had a lighter search, and so are upper bounds.", "r2SCAN_barriers_by_extent_of_travel_eV": {"along [0 0 1]": 0.37, "in all three dimensions": 2.81}}, "path": {"about": "Structures and energies here are r²SCAN's as relaxed, before the final single points, and energies count from form A. A letter stands for all of a form's copies by symmetry, and a hop may be taken either way. Up to five of the lowest forms are listed, with those on the path. Other atoms than those named may lie well off their sites.", "forms": {"A": {"r2SCAN_energy_eV": 0.0, "is": "Be between the sites. Nearest to the guest are 4 O at 1.62 to 1.66 Å."}, "B": {"r2SCAN_energy_eV": 0.27, "is": "Be between the sites. Nearest to the guest are 4 O at 1.59 to 1.69 Å."}}, "hops": [{"hop": 1, "between": ["B", "A"], "largest_moves": "Be by 0.9 Å", "r2SCAN_energies_along_it_eV": [0.27, 0.37, 0.28, 0.07, 0.0], "is_the_highest": true}], "a_sequence_of_hops_that_repeats": [1, 1], "at_the_highest_saddle": "Nearest to the guest are 3 O at 1.57 to 1.60 Å and 1 O at 2.07 Å."}, "r2SCAN_as_relaxed_by_sites_in_the_supercell_eV": {"96": 0.37, "324": 0.37, "96, for the larger cell's form and saddle": 0.37}, "structures": {"about": "The cells are the host's r²SCAN ones. The atoms are those within 4.5 Å of the guest, in Å from it, as r²SCAN relaxed them. The saddle needn't lie beside the lowest form.", "space_group": "I4_1/amd (141)", "conventional_cell_ang": [[6.624, 0.0, 0.0], [0.0, 6.624, 0.0], [0.0, 0.0, 5.988]], "supercell_ang": [[-9.935, 9.935, 8.982], [9.935, -9.935, 8.982], [9.935, 9.935, -8.982]], "lowest_form": ["Be 0.00 0.00 0.00", "O 1.53 -0.23 -0.48", "O -0.23 1.53 0.48", "O -0.28 -1.32 0.97", "O -1.32 -0.28 -0.97", "Si -1.60 -1.60 0.00", "O 0.58 1.87 -1.89", "O 1.87 0.58 1.89", "Zr 1.94 1.94 0.00", "Si 1.78 -1.52 -1.52", "Si -1.52 1.78 1.52", "Zr -1.55 1.89 -1.56", "Zr 1.89 -1.55 1.56", "O 0.57 -1.57 -2.59", "O -1.57 0.57 2.59", "O 1.83 -2.68 -0.39", "O -2.68 1.83 0.39", "O -1.55 -2.75 -1.09", "O -2.75 -1.55 1.10", "Zr -1.50 -1.54 -3.06", "Zr -1.54 -1.50 3.06", "O -1.50 0.60 -3.39", "O 0.60 -1.50 3.40", "Si 1.79 1.83 -2.98", "Si 1.82 1.80 2.98", "O 3.03 1.82 -1.91", "O 1.82 3.03 1.91", "O 3.02 -1.44 -2.53", "O -1.44 3.02 2.53", "O 3.89 -1.46 1.05", "O -1.46 3.89 -1.05", "O 3.94 1.81 0.42", "O 1.81 3.94 -0.42", "O 1.78 0.59 -4.04", "O 0.59 1.78 4.04", "O 1.80 -3.60 1.94", "O -3.60 1.80 -1.93"], "highest_saddle": ["Be 0.00 0.00 0.00", "O 0.53 1.37 0.55", "O 0.52 -1.49 0.03", "O -1.30 0.30 -0.88", "O -1.43 -0.47 1.41", "O 1.73 0.35 -1.49", "Si 1.85 1.61 -0.47", "Zr -1.70 -1.91 -0.49", "Zr -1.68 1.71 1.14", "Si 1.81 -1.72 1.08", "O 1.82 -0.50 2.14", "Si -1.50 1.58 -1.94", "O -0.34 -1.80 -2.34", "Zr 1.80 -1.76 -2.00", "O -1.56 2.75 -0.82", "O -0.34 1.61 2.95", "Si -1.52 -1.70 2.52", "O -0.30 1.62 -3.02", "O 2.96 -1.76 -0.05", "O 2.98 1.62 0.66", "Zr 1.80 1.59 2.61", "O -1.56 -2.93 1.44", "O 1.77 2.82 -1.51", "O -0.31 -1.72 3.60", "O -3.65 1.54 0.62", "O 1.72 -2.95 2.10", "O -3.67 -1.72 -0.02", "O -2.78 -1.76 -2.37", "Si -1.54 -1.76 -3.44", "Zr 1.77 1.60 -3.47", "O 1.75 -0.52 -3.86", "O -1.56 -3.89 -0.88", "O -1.55 3.71 1.50", "O -2.75 1.50 -2.95", "O -2.78 1.61 2.99", "O 1.71 -3.80 -1.49"]}, "warnings_in_any_run_including_those_set_aside": {"cutoff_below_recommended": "The cutoff of 420 eV is below the recommended 500 eV.", "changed_orbitals": "An atom's p, d or f electrons moved to other orbitals or atoms between two SCF runs.", "neb_end_point": "The first end point is at least 0.267 eV higher than another geometry on the same side of the energy maximum, so the barrier from this end point is underestimated.", "lost_moment": "An atom or the cell lost its initial magnetic moment."}, "run_times": ["a first look at one charge, with several r²SCAN relaxations side by side, in our DFT code (97 atoms): 317 s on 16 vCPUs (AMD EPYC).", "a stretch of the search, which is many r²SCAN relaxations and elastic bands, in our DFT code, 2 runs (97 to 325 atoms): 1,565 to 4,132 s each on 16 vCPUs (AMD EPYC).", "r²SCAN single point, in our DFT code, 2 runs (97 atoms): 21 to 27 s each on 16 vCPUs (AMD EPYC).", "r²SCAN single point, at the higher cutoff and on the finer mesh, in our DFT code, 2 runs (325 atoms): 98 s each on 16 vCPUs (AMD EPYC).", "relaxations in r²SCAN and then in HSE06, in our DFT code (97 atoms): 64 s on 16 vCPUs (AMD EPYC).", "elastic bands in r²SCAN and then in HSE06, with their ends' relaxations, in our DFT code (97 atoms): 217 s on 16 vCPUs (AMD EPYC).", "HSE06 single point, in our DFT code (97 atoms): 59 s on 16 vCPUs (AMD EPYC).", "r²SCAN single points that test a closed shell against spin-polarised states, in our DFT code, 3 runs (97 to 325 atoms): 52 to 384 s each on 16 vCPUs (AMD EPYC)."]}